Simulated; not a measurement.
{"formula": "Sr2Cu2TeSeF2", "space_group": "P4mm", "property": "spin–orbit splittings at the band edges", "method": {"name": "r²SCAN with spin–orbit coupling", "program": "dft", "known_error": "In our tests on 11 semiconductors with no atom heavier than tellurium, r²SCAN's split-off energies were typically 5% under the measured ones (in Carrier and Wei, arXiv:cond-mat/0403409), while its gaps are usually too narrow, and its spin splittings have had only one test against measurement (Sakano et al., arXiv:1205.3005)."}, "notes": ["The bands, and so the gap, were made self-consistent with spin–orbit coupling, with no atom moved.", "The remaining notes are on the crystal's structure and ground state.", "r²SCAN puts Cu's and Ag's filled d levels too high, so such a compound's gap is typically 0.6 to 1.1 eV too narrow, and can close.", "With spin–orbit coupling a gap in r²SCAN is usually too narrow, so it needn't be nearer the real one than the gap without."], "structure": {"cell": {"a": 4.143, "c": 9.048}, "sites": [["Sr", "1a", 0, 0, 0], ["Sr", "1b", 0.5, 0.5, 0.3057], ["Cu", "2c", 0.5, 0, 0.6789], ["Te", "1a", 0, 0, 0.4965], ["Se", "1b", 0.5, 0.5, 0.8386], ["F", "2c", 0.5, 0, 0.1547]], "relaxed_in": "r²SCAN", "starting_structure": "a calculated one from the Open Quantum Materials Database"}, "values": {"r²SCAN_gap_without_the_coupling_eV": 1.68, "r²SCAN_gap_with_the_coupling_eV": 1.57, "valence_top_at": "Γ", "conduction_bottom_at": "Γ", "valence_spin_splitting_meV": 0, "valence_spin_splitting_coefficient_α_eV_Å": 0.05, "conduction_spin_splitting_meV": 0, "conduction_spin_splitting_coefficient_α_eV_Å": "under 0.05"}, "ground_state": {"method": "r²SCAN", "program": "dft", "energy_above_hull_meV_per_atom": 31, "magnetic_order": "none"}, "notes_on_the_results": {"notes": ["Without the coupling, neither edge is a threefold level that lies clear of the other bands, so no split-off energy is given.", "Spins at the valence edge: the band's two branches lie within 1 meV of each other. Near Γ they part by 2αk, with a linear coefficient α of 0.05 eV Å across [0 0 1] and next to nothing along it. The two branches carry next to no spin.", "Spins at the conduction edge: the band's two branches lie within 1 meV of each other. Near Γ they have no splitting that is linear in k, or one with a coefficient under 0.05 eV Å. The fit gives about 0.048, which is too small to be resolved here."]}, "run_times": {"this_property": ["r²SCAN+SOC single point with band energies (8 atoms, 64 k-points, with a search for the band edges over many further k-points): 37 s on 16 vCPUs (AMD EPYC)."]}}